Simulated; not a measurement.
{"material": "amorphous SiO₂/largely crystalline HfO₂ with an oxide layer of 75% V and 25% Mg", "family": "dipole layers between amorphous silica and largely crystalline hafnia", "design": {"dopant": "Mg", "codopant": "V", "share": 75}, "added_cations_1e14_per_cm2": {"Mg": 1.81, "V": 5.44}, "method": "Learned potentials made this structure. NEP89 quenched the two films, and PET-MAD relaxed them, and then, with every mass set to 25 u, melted the middle of the stack at 5000 K, held it at 3200 K for 4.5 ps, cooled it to 1400 K in 9 ps and then to 100 K, and relaxed it. r²SCAN at 500 eV (PAW, Γ point, dipole correction) then relaxed it for up to 12 steps, towards 0.12 eV/Å. Atoms tagged 0 stayed where the potentials put them, and those tagged 2 moved as one body. The undoped stacks' and crystalline oxides' values were calculated beforehand in the DFT code, with the same PAW files. A threshold shift is the vacuum step of a blank, which is the same stack with a layer of HfO₂, less this stack's.", "check_against_measurements": "This method missed its check: for six elements, differences between mean shifts were 0.32 V off, where 0.25 was allowed and predicting no change gives 0.44. That supports a large change's direction, and not its size. The other quantities are unchecked. No measured shift was compared for V.", "limits": "There is no silicon channel, gate metal or fixed charge, and the layer was put at the interface by hand. The potentials have no explicit long-range electrostatics. PET-MAD's energies favour large dipoles more than r²SCAN's do, so it probably exaggerates differences between layers. The slab's free faces can set its gap. The melt's height is fixed by an assumed volume for each oxide, which the added thickness mostly repeats.", "note": "This is one small glass. Its step scatters from glass to glass by 0.6 to 1.2 V, depending on the layer, so only the mean of many is a prediction. A state's shares are as the DFT code divides it among the atoms, and another division would give other shares.", "zero_of_the_shifts": "The blank only adds HfO₂ to HfO₂, which should shift nothing, yet its vacuum step lies 0.26 ± 0.05 V from that of the stack with no layer, for an unknown cause. So the zero of these shifts is unsure by about that much, and those from the blank were mostly more negative than the measured ones. This layer's mean shift is negative from the blank and positive from the stack with no layer, so the calculation doesn't show which way it moves a threshold.", "threshold_shift_of_all_cells_V": {"mean": -0.154, "standard_error": 0.07, "cells": 122, "mean_from_the_stack_with_no_layer": 0.121}, "r2SCAN": {"vacuum_step_hafnia_less_silica_eV": -1.399, "slab_gap_eV": 1.869, "highest_filled_state_shares": {"O": 0.94, "Si": 0.03, "Hf": 0.0, "V": 0.01, "Mg": 0.02}, "lowest_empty_state_shares": {"O": 0.26, "Si": 0.0, "Hf": 0.01, "V": 0.72, "Mg": 0.0}, "threshold_shift_V": -0.455, "largest_force_left_eV_per_angstrom": 0.103, "dopants": {"Mg": {"effective_coordination_number": 3.69, "oxygen_bond_angstrom": 1.97, "share_of_its_oxygens_on_Si": 0.12, "share_of_its_oxygens_on_Hf": 0.5}, "V": {"effective_coordination_number": 3.83, "oxygen_bond_angstrom": 1.719, "share_of_its_oxygens_on_Si": 0.27, "share_of_its_oxygens_on_Hf": 0.41}}, "Si_O_Si_bridges": 44, "oxygens_on_one_Si": 8, "O_O_bonds": 0}, "structure_from_the_learned_potentials": {"cell_angstrom": [10.5, 10.5, 29.0], "elements": "O O O O O O O O O O Si O O Si O Si O Si Si Si O O Si O Si Si O O O O O O O O O Si Si Si Si O O O O Si Si Si Si O O O O O O Si O Si Si Si O Si Si O O O Si O O O O O O O Hf O O Hf O O O Hf Hf O Hf O Hf Hf Hf Hf O Hf O O Hf O O O Hf Hf Hf O O O O O O O O O O O O Hf Hf O Hf Hf O O O Hf O O Hf O O O O O Hf O O O O O O Hf O O Hf O O O O Hf V O O V O O O V Mg V V O O O O O V O O O O O O Mg O", "tags": "0000001010011001100101110011100000010111111100110101001010111010101111111112112222111122112121221122222111122212112212111111212121221221221122221111111111111111111111111", "positions_angstrom": [[5.554, 1.892, 6.053], [6.562, 4.452, 5.545], [10.26, 9.547, 7.49], [0.335, 1.472, 8.609], [4.855, 10.169, 7.417], [3.696, 0.195, 5.077], [8.102, 4.498, 12.408], [0.95, 10.071, 5.163], [0.516, 6.892, 10.069], [6.982, 8.707, 7.518], [5.445, 3.518, 6.347], [4.502, 7.19, 13.696], [4.976, 9.413, 12.506], [2.313, 3.588, 5.981], [0.058, 5.784, 7.756], [4.293, 6.438, 9.409], [1.758, 5.619, 11.997], [0.138, 5.9, 6.141], [1.889, 1.726, 8.213], [5.152, 6.719, 12.248], [4.656, 7.613, 8.322], [2.764, 5.887, 8.95], [0.704, 6.856, 11.695], [7.716, 3.917, 9.866], [2.177, 0.62, 5.537], [10.296, 10.442, 8.819], [6.254, 2.819, 12.012], [3.22, 9.382, 10.324], [8.583, 1.979, 11.379], [8.821, 9.131, 5.46], [3.919, 3.954, 5.889], [5.776, 3.847, 7.937], [0.394, 7.495, 5.792], [2.238, 0.575, 7.145], [6.264, 9.827, 5.277], [6.556, 9.028, 12.646], [7.304, 8.705, 5.905], [3.177, 2.308, 10.897], [1.085, 5.709, 9.104], [4.084, 3.258, 13.716], [8.849, 0.053, 9.59], [5.738, 5.641, 9.51], [4.179, 6.933, 10.972], [1.106, 4.151, 11.612], [7.601, 5.665, 5.987], [6.919, 4.729, 8.741], [8.677, 0.372, 11.193], [6.58, 7.508, 12.076], [7.612, 5.646, 7.609], [4.028, 3.689, 11.036], [9.173, 5.46, 5.54], [9.913, 10.28, 12.032], [2.057, 3.175, 7.528], [10.387, 9.056, 5.948], [0.805, 9.821, 9.933], [5.102, 0.3, 5.933], [4.946, 3.696, 12.392], [5.566, 8.991, 8.283], [0.773, 4.345, 9.994], [0.919, 9.811, 11.571], [7.674, 3.31, 11.41], [7.103, 7.134, 5.45], [5.468, 5.192, 12.571], [1.957, 2.213, 5.114], [9.372, 5.083, 13.209], [1.336, 4.87, 5.631], [5.769, 9.638, 9.759], [9.112, 5.279, 14.803], [1.842, 2.725, 11.699], [10.499, 3.975, 12.788], [2.902, 1.748, 9.429], [7.397, 10.133, 11.856], [4.876, 2.921, 18.544], [8.921, 2.218, 16.527], [8.487, 4.406, 20.068], [1.451, 7.252, 22.391], [3.19, 1.187, 15.497], [9.564, 6.623, 17.952], [8.451, 5.886, 23.867], [10.201, 4.587, 23.496], [4.953, 2.002, 22.394], [4.953, 5.883, 23.863], [10.209, 5.595, 19.742], [8.551, 1.709, 20.183], [1.554, 3.086, 18.577], [8.395, 8.276, 18.555], [6.699, 9.835, 23.493], [6.704, 4.59, 23.494], [3.342, 9.645, 17.868], [6.698, 0.382, 19.768], [6.7, 8.363, 22.101], [1.447, 4.462, 20.072], [1.45, 2.001, 22.395], [1.32, 6.956, 20.125], [1.45, 8.692, 23.916], [8.449, 0.634, 23.87], [4.969, 8.15, 18.549], [10.231, 0.265, 19.826], [10.199, 9.837, 23.494], [3.202, 3.112, 22.109], [10.201, 3.113, 22.108], [8.448, 8.692, 23.913], [4.954, 3.443, 23.92], [3.738, 5.309, 15.582], [1.47, 9.73, 19.824], [3.245, 7.071, 18.37], [5.195, 4.444, 19.817], [4.948, 0.633, 23.866], [10.201, 8.362, 22.104], [3.201, 8.364, 22.104], [3.208, 1.73, 18.349], [8.45, 7.251, 22.389], [3.182, 5.666, 19.792], [6.716, 9.495, 18.088], [4.95, 7.251, 22.389], [3.202, 4.587, 23.496], [1.451, 1.76, 20.255], [1.452, 5.882, 23.864], [6.693, 6.952, 18.368], [6.836, 5.578, 19.824], [8.517, 7.013, 20.256], [3.227, 4.244, 18.367], [8.182, 5.869, 16.451], [4.966, 6.961, 20.268], [8.452, 3.444, 23.92], [10.458, 1.547, 18.241], [10.198, 5.834, 21.908], [8.426, 9.7, 20.048], [8.451, 2.0, 22.396], [4.93, 1.698, 20.264], [1.45, 3.44, 23.923], [3.193, 0.585, 21.909], [7.421, 4.514, 17.749], [3.201, 5.836, 21.909], [10.197, 0.584, 21.91], [3.185, 0.347, 19.789], [4.95, 8.691, 23.917], [6.698, 0.585, 21.909], [8.571, 2.985, 18.513], [4.932, 9.694, 19.914], [1.448, 0.632, 23.868], [6.703, 5.835, 21.906], [6.704, 3.114, 22.106], [3.199, 9.838, 23.494], [9.734, 0.75, 16.669], [4.243, 1.222, 11.436], [6.705, 1.906, 18.408], [4.495, 10.061, 10.939], [10.291, 4.108, 18.227], [7.94, 7.93, 16.402], [0.36, 0.611, 15.5], [6.952, 9.36, 15.913], [1.884, 0.337, 14.214], [4.894, 6.545, 15.27], [3.588, 3.477, 15.479], [4.87, 3.072, 16.476], [5.017, 7.827, 16.402], [6.925, 8.958, 14.222], [2.107, 3.326, 16.206], [9.838, 6.487, 12.513], [3.692, 10.216, 16.152], [2.838, 9.228, 15.172], [9.864, 9.664, 17.918], [8.18, 10.451, 15.962], [6.416, 5.855, 15.352], [1.173, 8.301, 12.147], [1.943, 0.212, 12.364], [1.716, 8.25, 18.62], [5.453, 10.337, 15.944]]}, "structure_after_r2SCAN": {"cell_angstrom": [10.5, 10.5, 29.0], "elements": "O O O O O O O O O O Si O O Si O Si O Si Si Si O O Si O Si Si O O O O O O O O O Si Si Si Si O O O O Si Si Si Si O O O O O O Si O Si Si Si O Si Si O O O Si O O O O O O O Hf O O Hf O O O Hf Hf O Hf O Hf Hf Hf Hf O Hf O O Hf O O O Hf Hf Hf O O O O O O O O O O O O Hf Hf O Hf Hf O O O Hf O O Hf O O O O O Hf O O O O O O Hf O O Hf O O O O Hf V O O V O O O V Mg V V O O O O O V O O O O O O Mg O", "tags": "0000001010011001100101110011100000010111111100110101001010111010101111111112112222111122112121221122222111122212112212111111212121221221221122221111111111111111111111111", "positions_angstrom": [[5.554, 1.892, 6.053], [6.562, 4.452, 5.545], [10.26, 9.547, 7.49], [0.335, 1.472, 8.609], [4.855, 10.169, 7.417], [3.696, 0.195, 5.077], [8.266, 4.513, 12.354], [0.95, 10.071, 5.163], [0.624, 6.916, 10.021], [6.982, 8.707, 7.518], [5.445, 3.518, 6.347], [4.802, 7.176, 13.566], [5.112, 9.437, 12.483], [2.313, 3.588, 5.981], [0.058, 5.784, 7.756], [4.31, 6.425, 9.377], [1.902, 5.65, 11.927], [0.138, 5.9, 6.141], [1.889, 1.726, 8.213], [5.348, 6.735, 12.066], [4.656, 7.613, 8.322], [2.808, 5.855, 8.897], [0.846, 6.885, 11.636], [7.781, 3.938, 9.826], [2.177, 0.62, 5.537], [10.296, 10.442, 8.819], [6.435, 2.801, 11.955], [3.306, 9.397, 10.279], [8.79, 2.034, 11.322], [8.821, 9.131, 5.46], [3.919, 3.954, 5.889], [5.776, 3.847, 7.937], [0.394, 7.495, 5.792], [2.238, 0.575, 7.145], [6.264, 9.827, 5.277], [6.702, 9.064, 12.52], [7.304, 8.705, 5.905], [3.334, 2.325, 10.816], [1.13, 5.711, 9.059], [4.276, 3.358, 13.564], [8.87, 0.048, 9.591], [5.767, 5.655, 9.503], [4.22, 6.949, 10.934], [1.264, 4.178, 11.553], [7.601, 5.665, 5.987], [6.919, 4.729, 8.741], [8.796, 0.425, 11.179], [6.719, 7.592, 11.825], [7.612, 5.646, 7.609], [4.233, 3.684, 10.871], [9.173, 5.46, 5.54], [10.03, 10.31, 12.002], [2.057, 3.175, 7.528], [10.387, 9.056, 5.948], [0.848, 9.804, 9.88], [5.102, 0.3, 5.933], [5.146, 3.729, 12.223], [5.566, 8.991, 8.283], [0.846, 4.352, 9.962], [1.022, 9.833, 11.505], [7.84, 3.329, 11.356], [7.103, 7.134, 5.45], [5.708, 5.214, 12.35], [1.957, 2.213, 5.114], [9.561, 5.076, 13.118], [1.336, 4.87, 5.631], [5.839, 9.636, 9.751], [9.409, 5.25, 14.713], [2.067, 2.801, 11.675], [10.667, 3.962, 12.716], [2.936, 1.723, 9.402], [7.478, 10.262, 11.82], [5.436, 2.965, 18.277], [9.421, 2.266, 16.305], [9.035, 4.45, 19.834], [2.014, 7.287, 22.121], [3.644, 1.202, 15.319], [10.047, 6.639, 17.702], [9.014, 5.922, 23.597], [10.764, 4.622, 23.226], [5.517, 2.038, 22.124], [5.517, 5.919, 23.593], [10.751, 5.627, 19.479], [9.114, 1.749, 19.914], [2.085, 3.11, 18.287], [8.939, 8.331, 18.291], [7.262, 9.871, 23.223], [7.267, 4.626, 23.224], [3.871, 9.67, 17.654], [7.239, 0.414, 19.513], [7.263, 8.398, 21.831], [1.997, 4.501, 19.783], [2.014, 2.036, 22.125], [1.867, 6.995, 19.858], [2.013, 8.727, 23.646], [9.012, 0.669, 23.6], [5.515, 8.195, 18.315], [10.787, 0.306, 19.551], [10.762, 9.873, 23.224], [3.765, 3.148, 21.839], [10.765, 3.148, 21.838], [9.011, 8.728, 23.643], [5.518, 3.478, 23.65], [4.099, 5.389, 15.494], [2.007, 9.761, 19.55], [3.816, 7.082, 18.121], [5.717, 4.48, 19.582], [5.511, 0.669, 23.596], [10.764, 8.398, 21.834], [3.764, 8.4, 21.834], [3.781, 1.76, 18.083], [9.014, 7.286, 22.118], [3.743, 5.667, 19.528], [7.248, 9.538, 17.823], [5.513, 7.287, 22.119], [3.766, 4.622, 23.226], [2.006, 1.788, 19.981], [2.015, 5.918, 23.594], [7.234, 6.975, 18.077], [7.37, 5.61, 19.57], [9.046, 7.062, 19.992], [3.782, 4.267, 18.097], [8.541, 5.938, 16.316], [5.547, 6.997, 20.004], [9.015, 3.479, 23.65], [11.026, 1.562, 17.953], [10.762, 5.87, 21.638], [8.97, 9.739, 19.791], [9.014, 2.036, 22.126], [5.484, 1.742, 19.996], [2.014, 3.476, 23.653], [3.757, 0.62, 21.639], [7.838, 4.524, 17.595], [3.764, 5.871, 21.639], [10.76, 0.62, 21.64], [3.726, 0.394, 19.53], [5.514, 8.727, 23.647], [7.262, 0.621, 21.639], [9.093, 3.027, 18.277], [5.481, 9.735, 19.673], [2.011, 0.668, 23.598], [7.266, 5.871, 21.636], [7.267, 3.149, 21.836], [3.763, 9.874, 23.224], [10.21, 0.781, 16.398], [4.393, 1.247, 11.375], [7.248, 1.919, 18.151], [4.573, 10.066, 10.916], [10.807, 4.131, 17.983], [8.44, 7.989, 16.152], [0.832, 0.653, 15.235], [7.434, 9.411, 15.684], [2.36, 0.352, 14.032], [5.273, 6.603, 15.126], [3.981, 3.576, 15.333], [5.343, 3.126, 16.196], [5.494, 7.936, 16.191], [7.244, 8.884, 14.032], [2.502, 3.317, 16.054], [9.984, 6.493, 12.438], [4.191, 10.24, 15.931], [3.312, 9.256, 14.959], [10.356, 9.728, 17.631], [8.678, 10.491, 15.617], [6.768, 5.874, 15.176], [1.289, 8.335, 12.101], [2.102, 0.246, 12.199], [2.3, 8.272, 18.366], [5.946, 10.413, 15.713]]}, "run_times": ["melt and quench of 2 cells with the learned potential PET-MAD, 64 runs (169 atoms): 4,422 to 5,879 s each on 4 vCPUs (AMD EPYC).", "r²SCAN relaxation, 128 runs (169 atoms): 109 to 1,428 s each on 16 vCPUs (AMD EPYC, Intel Xeon).", "HSE06 single point, 4 runs (169 atoms): 686 to 1,022 s each on 16 vCPUs (AMD EPYC)."]}